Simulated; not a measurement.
{"formula": "Ti4IrN2", "space_group": "Cmcm", "property": "relaxed structure and formation energy", "method": {"name": "r²SCAN", "program": "dft", "known_error": "On compounds other than oxides and halides in our tests, it missed measured formation enthalpies by 0.06 eV per atom and volumes by 1.6% on average. Its competing phases and elements may have used any of our builds. Put on one zero, their energies agreed within 0.13 meV per atom in nine of ten, but about one magnetic run in fifty ended in another state."}, "notes": ["A learned potential took the relaxation's first steps, and DFT finished it. No distortion of lower symmetry was looked for, except any that an order of spins or orbitals brings, so the crystal may be unstable against one.", "The values with spin–orbit coupling rest on a further run, with no atom moved. All the others leave it out.", "The hull is built from a list of measured and predicted phases of these elements, in the same method. Most of those were relaxed by a learned potential and then loosely by DFT, which in a few left the potential's cell as it was.", "In our tests the cohesive energies of 22 transition metals missed by 0.4 eV per atom on average, and a compound carries its elements' errors in proportion.", "The states at the Fermi level are averaged over about 0.1 eV.", "A label such as Ti1 counts that element's sites, in the structure's order.", "The formation energy is relative to ω-Ti (lower in r²SCAN than its usual form), fcc Ir and N₂ molecules.", "Our list of phases has no other structure of this formula, so none was compared."], "values": {"formation_energy_eV_per_atom": -1.455, "energy_above_hull_meV_per_atom": 43, "cohesive_energy_eV_per_atom": 6.52, "band_gap_eV": 0.0, "states_at_fermi_level_per_eV_per_atom": 0.39, "unenhanced_sommerfeld_coefficient_mJ_per_K2_per_mol_of_atoms": 0.91, "density_g_per_cm3": 7.9, "volume_Å3_per_atom": 12.36, "magnetic_order": "none", "formation_energy_with_spin_orbit_eV_per_atom": -1.455, "band_gap_with_spin_orbit_eV": 0.0, "states_at_fermi_level_with_spin_orbit_per_eV_per_atom": 0.4, "dimensions_of_bonding": 3, "is_polar": false, "nearest_neighbours_Å": {"Ti–N": 2.09, "Ti–Ir": 2.5}, "neighbours": {"Ti1": "4 N at 2.15 Å, 2 Ir at 2.96 Å and 12 Ti at 2.98 to 3.26 Å", "Ti2": "2 N at 2.17 Å (153° apart), 3 Ir (2 at 2.50 and 1 at 3.22 Å) and 10 Ti (4 at 2.88, 2 at 3.02 and 4 at 3.26 Å)", "Ti3": "3 N at 2.09 Å, 2 Ir at 2.58 Å and 10 Ti at 2.77 to 3.19 Å", "Ir": "9 Ti (6 at 2.50 to 2.58 and 3 at 2.96 to 3.22 Å) and 2 Ir at 3.02 Å", "N": "6 Ti (3 at 2.09, 2 at 2.15 and 1 at 2.17 Å) [NTi₆ octahedron, angles 83 to 98°]"}, "lowest_mixture_of_other_formulas": [{"formula": "Ti3IrN", "space_group": "Imma", "share_of_atoms": 0.536, "formation_energy_eV_per_atom": -1.31, "structure_is_from": "Alexandria"}, {"formula": "Ti6N5", "space_group": "C2/m", "share_of_atoms": 0.393, "formation_energy_eV_per_atom": -1.854, "structure_is_from": "Alexandria"}, {"formula": "TiIr", "space_group": "Cmmm", "share_of_atoms": 0.071, "formation_energy_eV_per_atom": -0.957, "structure_is_from": "OQMD"}], "energy_above_that_mixture_meV_per_atom": 43}, "structure": {"cell": {"a": 3.019, "b": 10.429, "c": 10.988}, "sites": [["Ti", "4a", 0, 0, 0], ["Ti", "4c", 0, 0.4151, 0.25], ["Ti", "8f", 0, 0.2638, 0.6048], ["Ir", "4c", 0, 0.1065, 0.25], ["N", "8f", 0, 0.3662, 0.0585]], "relaxed_in": "r²SCAN", "before_relaxation": {"source": "a calculated one from the Alexandria database", "space_group": "Cmcm", "cell": {"a": 3.034, "b": 10.465, "c": 11.057}, "sites": [["Ti", "4a", 0, 0, 0], ["Ti", "4c", 0, 0.4144, 0.25], ["Ti", "8f", 0, 0.264, 0.6039], ["Ir", "4c", 0, 0.1064, 0.25], ["N", "8f", 0, 0.3664, 0.0591]]}}, "notes_on_the_results": {"notes": ["Through its 4 N, Ti1 shares edges with 4 Ti, and corners with 12 Ti (Ti–N–Ti 94 to 177°). Through its 2 N, Ti2 shares corners with 10 Ti (Ti–N–Ti 85 to 163°). Through its 3 N, Ti3 shares edges with 3 Ti, and corners with 9 Ti (Ti–N–Ti 85 to 177°). That count leaves out Ir.", "No lower state came from starting with parallel spins."]}, "run_times": {"relaxation_and_ground_state": ["The learned potential PET-MAD, first guess at the structure, which DFT may not use (14 atoms): 14 s on 4 vCPUs (AMD EPYC).", "r²SCAN single point, 4 runs (14 atoms): from 12 s (192 k-points, light settings) to 24 s (192 k-points, spin-polarised, light settings) on 4 vCPUs (AMD EPYC), summing to 81 s.", "r²SCAN single point (14 atoms, 576 k-points): 13 s on 16 vCPUs (AMD EPYC).", "r²SCAN relaxation (14 atoms, 240 k-points, 6 steps): 13 s on 16 vCPUs (AMD EPYC).", "r²SCAN single point with band energies (14 atoms, 324 k-points, bands at 242 k-points): 16 s on 16 vCPUs (AMD EPYC).", "r²SCAN single point with density of states (14 atoms, 180 k-points, 1,440-point k-mesh for the density of states): 10 s on 16 vCPUs (AMD EPYC).", "r²SCAN+SOC single point with density of states (14 atoms, 180 k-points, 1,440-point k-mesh for the density of states): 46 s on 16 vCPUs (AMD EPYC).", "Together these used 32 vCPU-minutes."]}}